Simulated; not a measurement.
{"formula": "Pb5(PO4)3I", "space_group": "P6_3/m", "property": "dielectric response", "method": {"name": "r²SCAN perturbation theory, at 0 K", "program": "dft", "known_error": "In our tests of r²SCAN on salts of Pb or Bi, without spin–orbit coupling, no electronic permittivity under 10 was compared with a measurement."}, "notes": ["The indices and the reflectance, at normal incidence, hold well below the gap and above the vibrations, and the polarisability is by Clausius and Mossotti's relation. A single permittivity is a mean over directions, and the single index and the reflectance follow from the mean electronic permittivity. The principal indices are listed lowest first, and the birefringence is their spread.", "Tensors have x along a and y in the plane of a and b, and a Born tensor is that of the atom at its site's listed position, with a row for each direction of the field. An element's sites are numbered in the structure's order.", "The listed frequencies are harmonic, at Γ and transverse, with each degenerate set given once, and a negative one is imaginary. Stability away from Γ wasn't calculated.", "The remaining notes are on the crystal's structure and ground state.", "The gap in r²SCAN is typically 20 to 30% too narrow, by our tests.", "With spin–orbit coupling a gap in r²SCAN is usually too narrow, so it needn't be nearer the real one than the gap without."], "caution": "The crystal's structure or ground state is in some doubt; see the notes after the results.", "structure": {"cell": {"a": 10.301, "c": 7.357}, "sites": [["Pb", "4f", "1/3", "2/3", 0.0069], ["Pb", "6h", 0.2766, 0.0157, 0.25], ["P", "6h", 0.4186, 0.3746, 0.25], ["O", "6h", 0.1236, 0.6345, 0.25], ["O", "6h", 0.5411, 0.1367, 0.25], ["O", "12i", 0.0967, 0.3692, 0.5801], ["I", "2b", 0, 0, 0]], "relaxed_in": "r²SCAN", "starting_structure": "a calculated one from the Materials Project"}, "values": {"static_permittivity": null, "electronic_permittivity": 4.4, "ionic_permittivity": null, "refractive_index": 2.1, "principal_refractive_indices": [2.087, 2.087, 2.118], "birefringence": 0.031, "reflectance_below_the_gap": 0.126, "electronic_polarisability_Å3_per_formula_unit": 42.9, "static_permittivity_tensor": null, "electronic_permittivity_tensor": [[4.36, 0, 0], [0, 4.36, 0], [0, 0, 4.49]], "born_charges_e": [{"site": "Pb1", "mean": 3.52, "tensor": [[3.4, 0.05, 0], [-0.05, 3.4, 0], [0, 0, 3.75]]}, {"site": "Pb2", "mean": 3.52, "tensor": [[3.99, 0.5, 0], [0.29, 2.99, 0], [0, 0, 3.58]]}, {"site": "P", "mean": 3.77, "tensor": [[4.13, 0.17, 0], [0.01, 4.15, 0], [0, 0, 3.03]]}, {"site": "O1", "mean": -2.11, "tensor": [[-3.28, -0.54, 0], [-0.43, -1.57, 0], [0, 0, -1.48]]}, {"site": "O2", "mean": -2.52, "tensor": [[-3.58, -0.14, 0], [0.26, -2.36, 0], [0, 0, -1.61]]}, {"site": "O3", "mean": -2.2, "tensor": [[-1.91, 0.33, 0.4], [0.33, -2.05, -0.53], [0.11, -0.38, -2.65]]}, {"site": "I", "mean": -1.77, "tensor": [[-1.61, 0.13, 0], [-0.13, -1.61, 0], [0, 0, -2.09]]}], "infrared_active_frequencies_cm-1": [-62, 38, 53, 68, 69, 95, 110, 127, 137, 151, 219, 415, 419, 528, 534, 566, 899, 940, 987, 1043], "permittivity_that_each_adds": null, "other_optical_frequencies_cm-1": [-31, -26, 35, 36, 41, 44, 48, 53, 56, 61, 62, 69, 72, 89, 97, 101, 105, 108, 109, 109, 114, 121, 121, 135, 141, 148, 149, 154, 164, 178, 188, 193, 205, 213, 224, 375, 381, 381, 413, 414, 429, 527, 535, 537, 541, 543, 556, 571, 573, 575, 885, 887, 892, 937, 938, 942, 979, 987, 988, 1040, 1049, 1095], "highest_polar_longitudinal_frequency_cm-1": 1087}, "ground_state": {"method": "r²SCAN", "program": "dft", "energy_above_hull_meV_per_atom": 19, "magnetic_order": "none"}, "notes_on_the_results": {"notes": ["The static permittivity is too unsure to count as a result. A vibration at Γ is imaginary, at 62i cm⁻¹, so in r²SCAN the crystal would distort, unless zero-point motion or heat holds it. The ions' response holds only at a minimum. Moving the atoms along the vibration at 62i cm⁻¹ would lower the space group to P6_3. From the electrons and the real vibrations alone, the static permittivity would be 26.6 in the plane of a and b and 25.6 along c, with a mean of 26.2. That leaves out a polar vibration that came out imaginary or at zero, so a real crystal's value may be far higher for a field along that vibration's dipole.", "The lowest optical vibration's kinetic energy is 52% O, 36% Pb and 12% P, and the highest one's 55% O and 45% P.", "By site, the lowest vibration's kinetic energy is 50% O3, 32% Pb2 and 12% P.", "The structure's symmetry forbids piezoelectricity.", "The remaining notes are on the crystal's structure and ground state.", "The ground state's band edges weren't searched for again with spin–orbit coupling, so its gap with that may be too wide."]}, "run_times": {"this_property": ["r²SCAN DFPT Γ-point phonons, permittivity and Born charges with their ground state (42 atoms, 36 k-points, further k-points of its own for the field's response): 13 s on one H100 GPU."]}}